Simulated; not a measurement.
{"formula": "CeHf3O8", "space_group": "P1", "property": "Bader charges", "method": {"name": "r²SCAN, with Bader's analysis of the density", "program": "our DFT code", "known_error": "In our tests on over 100 crystals, our DFT code's and VASP's mean charges of an element differed by 0.01 e in the median, and by about 0.3 e at most, in perchlorates, where our DFT code's match a calculation with all the electrons."}, "notes": ["Sites are numbered by element in the order of the structure's list, and are given only where an element's atoms differ by 0.05 e or more.", "A Bader charge is not an oxidation state: in a salt it's usually smaller, and in an alloy it also counts how the atoms share the space.", "Our own script averages the atoms' charges, and gives any maximum of the density on a bond between two like atoms of a non-metal or metalloid to those atoms.", "The values leave out spin–orbit coupling.", "The remaining notes are on the crystal's structure and ground state.", "The gap in r²SCAN is typically 20 to 30% too narrow, by our tests.", "With spin–orbit coupling a gap in r²SCAN is usually too narrow, so it needn't be nearer the real one than the gap without."], "values": {"mean_charges_e": {"Ce": 2.42, "Hf": 2.73, "O": -1.33}, "charges_of_unlike_sites_e": {"O1": -1.34, "O2": -1.33, "O3": -1.34, "O4": -1.34, "O5": -1.28, "O6": -1.37, "O7": -1.31, "O8": -1.3}, "mean_basin_volumes_Å3": {"Ce": 14.6, "Hf": 9.9, "O": 12.1}}, "structure": {"cell": {"a": 5.154, "b": 5.175, "c": 5.311, "alpha": 91.42, "beta": 90.39, "gamma": 91.58}, "sites": [["Ce", "1a", 0, 0, 0], ["Hf", "1a", 0.0246, 0.5139, 0.4563], ["Hf", "1a", 0.4815, 0.5132, 0.9538], ["Hf", "1a", 0.4838, 0.0194, 0.513], ["O", "1a", 0.2192, 0.2694, 0.705], ["O", "1a", 0.244, 0.7559, 0.74], ["O", "1a", 0.2951, 0.7592, 0.2535], ["O", "1a", 0.2996, 0.2706, 0.2233], ["O", "1a", 0.6626, 0.1782, 0.8456], ["O", "1a", 0.7218, 0.6904, 0.6495], ["O", "1a", 0.8116, 0.6293, 0.1434], ["O", "1a", 0.8166, 0.1615, 0.365]], "relaxed_in": "r²SCAN", "starting_structure": "an ordered model of a disordered alloy, made by putting other elements into a structure from the Materials Project or the Crystallography Open Database and relaxing it with the learned potential PET-OMat"}, "ground_state": {"method": "r²SCAN", "program": "our DFT code", "energy_above_hull_meV_per_atom": 56, "magnetic_order": "none"}, "run_times": {"this_property": ["Our DFT code, r²SCAN single point with Bader charges (12 atoms, 250 k-points): 23 s on 16 vCPUs (Intel Xeon)."]}}